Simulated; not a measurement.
{"formula": "Ag5SeF4", "space_group": "I4/m", "property": "optical response and colour of a metal", "method": {"name": "r²SCAN", "program": "dft", "known_error": "In our tests on 21 metals, its reflectance near 633 nm missed the measured one by 4 percentage points in the median, but by 19 to 28 in copper, TiN and AuAl₂, and in an earlier test by 38 in VN."}, "notes": ["The spectrum is that of independent particles, without local fields or spin–orbit coupling. The free electrons' damping isn't calculated, but taken as 0.1 eV. The transitions between bands are smeared by 0.1 eV, and their lifetimes, which would smooth peaks and dips, are left out.", "A reflectance is a flat surface's at normal incidence, and the colour is that of its mirror reflection in daylight. They and ε are means over polarisations. The film is free-standing and has that mean ε, and the sunlight is AM1.5G. The sphere is far smaller than the wavelength, and a value for a range is a mean over photon energy. The dip is the lowest clear local minimum from 390 to 750 nm, and its place is only rough.", "r²SCAN puts the filled d bands of Ag too high, so any transitions from them begin too low, in a true metal by some tenths of an eV.", "The lowest plasmon is taken as the first energy at which ε₁ rises through zero with an ε₂ under 2, or under 5 if that zero is sharp. The strongest peak of energy loss can lie far higher."], "values": {"unscreened_plasma_energy_of_free_electrons_eV": 1.9, "least_unscreened_plasma_energy_over_polarisations_eV": 1.32, "polarisation_of_plasmon_and_onset": "along c", "lowest_plasmon_eV": 1.11, "interband_onset_eV": null, "width_of_clear_window_above_plasmon_eV": 0.09, "reflectance_percent": {"450 nm": 13, "550 nm": 13, "633 nm": 14, "650 nm": 14}, "permittivity_at_633_nm": {"ε1": 2.9, "ε2": 2.3}, "dip_in_reflectance": {"wavelength_nm": 740, "reflectance_percent": 11}, "interband_ε2": {"0.5 eV": 9.0, "0.75 eV": 1.6, "1 eV": 1.5, "1.25 eV": 6.2, "1.5 eV": 3.8, "2 eV": 2.1, "3 eV": 1.6, "5 eV": 3.3}, "colour_CIELAB": {"L*": 43, "a*": -1, "b*": -1, "C*": 2}, "sunlight_absorbed_by_an_opaque_piece_percent": 77, "daylight_through_a_10_nm_film_percent": 80, "width_of_hyperbolic_range_eV": 0.22, "absorption_of_a_small_sphere_in_water_um2_per_um3": {"400 to 700 nm": 9.0, "700 to 1350 nm": 12}, "mean_interband_ε2_from_800_to_2500_nm": 4.1}, "structure": {"cell": {"a": 7.904, "c": 5.046}, "sites": [["Ag", "2a", 0, 0, 0], ["Ag", "8h", 0.1956, 0.3802, 0], ["Se", "2b", 0, 0, 0.5], ["F", "8h", 0.0849, 0.6784, 0]], "relaxed_in": "r²SCAN", "starting_structure": "a calculated one from the Alexandria database"}, "ground_state": {"method": "r²SCAN", "program": "dft", "energy_above_hull_meV_per_atom": 17, "magnetic_order": "none"}, "notes_on_the_results": {"notes": ["The free electrons' plasma energy is 1.90 eV (1.3 across c and 2.7 along c). The plasmon is given for light polarised along c, where the crystal conducts best. With the transitions between bands, the lowest plasmon lies at 1.11 eV, where that polarisation's ε₁ rises through zero and ε₂, with the free electrons' part, is 1.0. By axis, the lowest plasmons are: 0.80 eV across c and 1.11 eV along c.", "Up to 8 eV, the mean ε₂ of the transitions between bands has local peaks of 7.2 at 1.3 eV and 6.9 at 4.5 eV. For light polarised along c, the ε₂ of the transitions between bands is already over 1 at 0.3 eV, the lowest energy that is looked at, so no onset is given. But it falls under 1 higher up. Counting only energies below 5 eV, it stays there longest from 0.70 eV, and that stretch ends at 1.19 eV. It stays under 1 from the plasmon up to 1.19 eV, which is a clear window of 0.09 eV, less than the transitions are smeared by.", "At 633 nm, depending on the polarisation, it reflects 16% across c and 9% along c, a contrast of 7 points.", "Between 0.5 and 5 eV, a small sphere of it in water absorbs with its most prominent peak at 0.93 eV, where its cross-section for each volume is 35 μm² per μm³ and ε is −3.5 + 0.95i for the polarisation that absorbs most. The sphere's plasmon needs ε₁ near −3.5 and a small ε₂.", "From 0.83 eV to 1.05 eV the crystal is hyperbolic: ε₁ is negative for one polarisation and positive for another, and in both larger in size than ε₂. The loss matters least at 0.87 eV, where ε is 2.7 + 0.63i across c and −5.1 + 1.2i along c. Its lower end is set by the positive ε₁, and just beyond it ε is 0.66 + 1.0i across c. Its upper end is set by the negative ε₁, and just beyond it ε is −0.77 + 0.88i along c."]}, "run_times": {"this_property": ["r²SCAN single point with independent-particle optics (10 atoms, 384 k-points, 96-point k-mesh for the optics, 118 bands, k·p interpolation between the k-points): 44 s on 4 vCPUs (AMD EPYC)."]}}